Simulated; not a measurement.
{"formula": "Y6Ge2PSe3", "space_group": "C2/m", "property": "electric field gradients and quadrupole couplings", "method": {"name": "r²SCAN", "program": "dft", "known_error": "In our tests on 74 crystals, 83 quadrupole couplings of various elements lay typically 10% from the measured ones, and within 25% four times in five, though small ones can be far off."}, "notes": ["The gradients are for atoms at rest. Vzz is the tensor's principal value of largest size. A coupling is the size of eQVzz/h, for the isotope's tabulated quadrupole moment Q (Stone, IAEA, INDC(NDS)-0833, 2021). A site's number counts its element's sites in the structure's order."], "caution": "Some of these results are doubtful; see the notes after them.", "values": {"sites": {"Y1": {"Vzz_1e21_V_per_m2": 2.55, "asymmetry": 0.35}, "Y2": {"Vzz_1e21_V_per_m2": 0.86, "asymmetry": 0.04}, "Y3": {"Vzz_1e21_V_per_m2": -2.42, "asymmetry": 0.2}, "Ge": {"Vzz_1e21_V_per_m2": 0.62, "asymmetry": 0.58, "Vzz_axis": "at 56° to its shortest bond (to Y)", "isotope": "73Ge", "quadrupole_coupling_size_MHz": 2.93, "highest_NQR_line_MHz": 0.475}, "P": {"Vzz_1e21_V_per_m2": -0.67, "asymmetry": 0.92}, "Se1": {"Vzz_1e21_V_per_m2": -2.13, "asymmetry": 0.35}, "Se2": {"Vzz_1e21_V_per_m2": -1.79, "asymmetry": 0.15}}}, "structure": {"cell": {"a": 17.952, "b": 4.1, "c": 8.236, "beta": 103.63}, "sites": [["Y", "4i", 0.1623, 0, 0.091], ["Y", "4i", 0.1696, 0, 0.5751], ["Y", "4i", 0.4958, 0, 0.7607], ["Ge", "4i", 0.334, 0, 0.6686], ["P", "2a", 0, 0, 0], ["Se", "2c", 0, 0, 0.5], ["Se", "4i", 0.3344, 0, 0.166]], "relaxed_in": "r²SCAN", "starting_structure": "a calculated one from the Alexandria database"}, "ground_state": {"method": "r²SCAN", "program": "dft", "energy_above_hull_meV_per_atom": 1, "magnetic_order": "none"}, "notes_on_the_results": {"notes": ["At Ge, a coarser mesh of k-points changes the gradient by 8%.", "By Löwdin's projections, Ge's p orbital along the axis of Vzz holds 1.17 electrons, and the two across it 1.14 each on average. These counts move charge from anions to cations, so they compare only between sites with like neighbours, and to about 0.03 electron. In our tests an imbalance of under 0.2 electron followed the gradient poorly.", "At Y1, Y2, Y3, P, Se1 and Se2, a coarser mesh of k-points may change the gradient by up to a quarter, or by 0.04 × 10²¹ V/m² where it is small.", "Where the asymmetry is near 1, Vzz's sign and axis say little."]}, "run_times": {"this_property": ["r²SCAN single point with electric field gradients, 2 runs (12 atoms): 12 s (288 k-points) and 25 s (756 k-points) on 16 vCPUs (AMD EPYC).", "r²SCAN single point (12 atoms, 288 k-points): 20 s on 16 vCPUs (AMD EPYC).", "Together these used 15 vCPU-minutes."]}}